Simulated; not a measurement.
{"formula": "K2TiI4Cl2", "space_group": "C2/m", "property": "electric field gradients and quadrupole couplings", "method": {"name": "r²SCAN+rVV10", "program": "dft", "known_error": "In our tests on 74 crystals, 83 quadrupole couplings of various elements lay typically 10% from the measured ones, and within 25% four times in five, though small ones can be far off."}, "notes": ["The gradients are for atoms at rest. Vzz is the tensor's principal value of largest size. A coupling is the size of eQVzz/h, for the isotope's tabulated quadrupole moment Q (Stone, IAEA, INDC(NDS)-0833, 2021).", "Spin–orbit coupling is left out, which can move the gradients at and beside I. In our tests it moved some heavy elements' by next to nothing, and Bi's in Bi₂Se₃ by over half."], "caution": "The crystal's structure or ground state is in some doubt; see the notes after the results.", "values": {"sites": {"K": {"Vzz_1e21_V_per_m2": -0.57, "asymmetry": 0.46, "isotope": "39K", "quadrupole_coupling_size_MHz": 0.837, "highest_NQR_line_MHz": 0.433}, "Ti": {"Vzz_1e21_V_per_m2": -5.2, "asymmetry": 0.02, "isotope": "49Ti", "quadrupole_coupling_size_MHz": 31.0, "highest_NQR_line_MHz": 6.65}, "I": {"Vzz_1e21_V_per_m2": 28.2, "asymmetry": 0.34, "isotope": "127I", "quadrupole_coupling_size_MHz": 470, "highest_NQR_line_MHz": 138}, "Cl": {"Vzz_1e21_V_per_m2": 6.23, "asymmetry": 0.01, "Vzz_axis": "towards a neighbouring Ti", "isotope": "35Cl", "quadrupole_coupling_size_MHz": 12.3, "highest_NQR_line_MHz": 6.16}}}, "structure": {"cell": {"a": 12.546, "b": 7.947, "c": 7.939, "beta": 129.29}, "sites": [["K", "4i", 0.2496, 0, 0.7935], ["Ti", "2a", 0, 0, 0], ["I", "8j", 0.031, 0.2466, 0.276], ["Cl", "4i", 0.2345, 0, 0.1891]], "relaxed_in": "r²SCAN+rVV10", "starting_structure": "a calculated one from the Alexandria database"}, "ground_state": {"method": "r²SCAN+rVV10", "program": "dft", "energy_above_hull_meV_per_atom": 4, "magnetic_order": "none"}, "notes_on_the_results": {"notes": ["By Löwdin's projections, Cl's p orbital along the axis of Vzz holds 1.74 electrons, and the two across it 1.86 each on average. These counts move charge from anions to cations, so they compare only between sites with like neighbours, and to about 0.03 electron. In our tests an imbalance of under 0.2 electron followed the gradient poorly.", "The remaining notes are on the crystal's structure and ground state.", "At its size, the gap in r²SCAN+rVV10 is typically 20 to 40% too narrow, by our tests, and can be under half the real one."]}, "run_times": {"this_property": ["r²SCAN+rVV10 single point with electric field gradients (9 atoms, 5×5×5 k-mesh): 33 s on 4 vCPUs (Intel Xeon).", "r²SCAN+rVV10 single point (9 atoms, 5×5×5 k-mesh): 51 s on 4 vCPUs (Intel Xeon).", "Together these used 5.6 vCPU-minutes."]}}